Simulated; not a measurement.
{"material": "amorphous SiO₂/largely crystalline HfO₂ with an oxide layer of 50% Lu and 50% Mg", "family": "dipole layers between amorphous silica and largely crystalline hafnia", "design": {"dopant": "Mg", "codopant": "Lu", "share": 50}, "added_cations_1e14_per_cm2": {"Lu": 3.63, "Mg": 3.63}, "method": "Learned potentials made this structure. NEP89 quenched the two films, and PET-MAD relaxed them, and then, with every mass set to 25 u, melted the middle of the stack at 5000 K, held it at 3200 K for 4.5 ps, cooled it to 1400 K in 9 ps and then to 100 K, and relaxed it. r²SCAN at 500 eV (PAW, Γ point, dipole correction) then relaxed it for up to 12 steps, towards 0.12 eV/Å. Atoms tagged 0 stayed where the potentials put them, and those tagged 2 moved as one body. The undoped stacks' and crystalline oxides' values were calculated beforehand in the DFT code, with the same PAW files. A threshold shift is the vacuum step of a blank, which is the same stack with a layer of HfO₂, less this stack's.", "check_against_measurements": "This method missed its check: for six elements, differences between mean shifts were 0.32 V off, where 0.25 was allowed and predicting no change gives 0.44. That supports a large change's direction, and not its size. The other quantities are unchecked. No measured shift was compared for Lu.", "limits": "There is no silicon channel, gate metal or fixed charge, and the layer was put at the interface by hand. The potentials have no explicit long-range electrostatics. PET-MAD's energies favour large dipoles more than r²SCAN's do, so it probably exaggerates differences between layers. The slab's free faces can set its gap. The melt's height is fixed by an assumed volume for each oxide, which the added thickness mostly repeats.", "note": "This is one small glass. Its step scatters from glass to glass by 0.6 to 1.2 V, depending on the layer, so only the mean of many is a prediction. A state's shares are as the DFT code divides it among the atoms, and another division would give other shares.", "zero_of_the_shifts": "The blank only adds HfO₂ to HfO₂, which should shift nothing, yet its vacuum step lies 0.26 ± 0.05 V from that of the stack with no layer, for an unknown cause. So the zero of these shifts is unsure by about that much, and those from the blank were mostly more negative than the measured ones.", "threshold_shift_of_all_cells_V": {"mean": -0.289, "standard_error": 0.077, "cells": 128, "mean_from_the_stack_with_no_layer": -0.025}, "r2SCAN": {"vacuum_step_hafnia_less_silica_eV": -1.41, "slab_gap_eV": 4.053, "highest_filled_state_shares": {"Si": 0.03, "O": 0.95, "Hf": 0.0, "Mg": 0.02, "Lu": 0.0}, "lowest_empty_state_shares": {"Si": 0.0, "O": 0.39, "Hf": 0.61, "Mg": 0.0, "Lu": 0.0}, "threshold_shift_V": 0.559, "largest_force_left_eV_per_angstrom": 0.118, "dopants": {"Lu": {"effective_coordination_number": 5.14, "oxygen_bond_angstrom": 2.211, "share_of_its_oxygens_on_Si": 0.55, "share_of_its_oxygens_on_Hf": 0.73}, "Mg": {"effective_coordination_number": 4.1, "oxygen_bond_angstrom": 2.029, "share_of_its_oxygens_on_Si": 0.67, "share_of_its_oxygens_on_Hf": 0.33}}, "Si_O_Si_bridges": 40, "oxygens_on_one_Si": 16, "O_O_bonds": 0}, "structure_from_the_learned_potentials": {"cell_angstrom": [10.5, 10.5, 28.0], "elements": "Si O Si O O O O O O Si O O O O Si Si O Si O Si O O O O Si O Si Si O O Si O O Si Si Si O O O Si O Si O O O Si Si Si Si O O O O O O O O O O O Si Si O O Si O O Si O O O O O O O Hf Hf O O Hf O O O Hf O O Hf O Hf O O Hf O Hf O O Hf Hf O O Hf O O Hf O O O O Hf Hf Hf O O O O O Hf O Hf O O O O O O O O Hf Hf O O O Hf Hf Hf O O O O O O Hf Hf O O O O O Mg O Lu Mg Mg O Lu O Mg Lu O Lu O O", "tags": "000101000011010100011110011110011111011001010010000110010001110111100011112121111121212121212111112212112121222211122122222112111221221212221222111111111111111111", "positions_angstrom": [[9.522, 5.212, 6.224], [1.116, 10.161, 7.435], [8.882, 2.516, 6.217], [1.723, 6.678, 19.318], [2.77, 6.05, 5.392], [6.364, 0.872, 13.068], [8.828, 3.955, 5.44], [6.67, 3.954, 8.79], [2.35, 8.626, 5.51], [1.227, 9.735, 5.845], [8.89, 5.17, 12.462], [7.574, 7.239, 12.099], [7.623, 1.512, 5.95], [4.165, 8.332, 9.797], [9.323, 7.994, 6.164], [3.419, 4.472, 8.952], [2.025, 3.406, 5.129], [4.542, 7.228, 8.675], [2.175, 1.933, 7.18], [2.694, 9.066, 10.13], [9.036, 1.386, 9.952], [0.989, 1.948, 9.377], [2.723, 2.304, 11.506], [5.944, 7.46, 7.856], [6.15, 8.318, 6.476], [4.703, 5.509, 12.332], [9.112, 6.67, 11.857], [10.371, 8.013, 9.262], [2.654, 0.019, 9.312], [8.635, 5.38, 7.592], [1.447, 2.0, 5.723], [7.452, 9.967, 10.694], [6.266, 2.063, 10.661], [10.014, 8.226, 14.269], [9.301, 2.676, 10.815], [1.613, 2.875, 10.561], [1.71, 0.561, 5.002], [4.29, 3.146, 9.325], [8.895, 9.425, 14.045], [3.375, 7.465, 5.96], [9.518, 6.581, 5.382], [6.855, 2.127, 12.186], [7.717, 8.217, 6.056], [4.373, 5.735, 9.278], [3.365, 7.484, 7.585], [2.111, 4.739, 6.105], [4.298, 5.79, 13.864], [8.258, 4.146, 8.567], [6.875, 0.624, 7.116], [3.033, 4.495, 7.401], [9.944, 7.774, 7.67], [1.013, 8.732, 14.616], [0.239, 3.072, 11.48], [5.924, 9.937, 6.568], [8.842, 2.826, 7.815], [9.808, 9.472, 9.66], [4.935, 7.755, 5.505], [0.576, 4.932, 6.604], [10.242, 9.147, 5.476], [1.466, 8.086, 9.534], [8.495, 10.395, 9.572], [5.811, 2.651, 9.219], [5.98, 1.523, 8.109], [9.66, 6.925, 10.317], [6.427, 4.307, 15.604], [8.878, 4.037, 10.045], [10.163, 7.416, 12.865], [1.67, 0.915, 8.332], [10.326, 1.927, 5.845], [8.086, 10.448, 7.962], [2.104, 4.306, 9.905], [3.114, 7.462, 17.147], [6.044, 2.748, 15.53], [0.269, 5.562, 16.928], [1.322, 4.922, 22.994], [3.013, 8.305, 18.976], [8.327, 6.367, 21.464], [6.257, 3.492, 12.747], [6.653, 7.648, 16.765], [10.237, 2.993, 19.013], [3.59, 9.82, 15.007], [1.089, 1.342, 19.338], [6.57, 2.532, 20.988], [10.029, 10.456, 18.566], [1.315, 2.479, 22.931], [6.608, 2.368, 18.136], [3.071, 3.775, 22.57], [2.998, 3.985, 16.949], [6.572, 3.782, 22.574], [5.151, 0.095, 16.885], [4.825, 10.173, 22.99], [3.009, 2.491, 18.658], [10.069, 7.774, 20.973], [2.001, 5.618, 17.67], [8.578, 1.143, 19.4], [5.815, 5.435, 14.596], [7.953, 9.146, 16.063], [6.508, 7.678, 18.798], [6.575, 0.002, 21.177], [8.328, 10.179, 22.988], [6.15, 0.395, 18.498], [3.075, 5.246, 21.178], [8.633, 3.93, 18.262], [6.269, 4.297, 19.044], [10.071, 0.001, 21.167], [6.252, 9.272, 14.686], [3.07, 2.524, 20.982], [7.75, 9.405, 18.322], [4.825, 1.116, 21.468], [10.075, 9.028, 22.556], [1.323, 1.113, 21.455], [10.064, 2.528, 20.976], [1.542, 9.494, 18.438], [6.365, 4.92, 17.112], [9.935, 1.774, 17.387], [8.323, 2.486, 22.94], [4.825, 6.364, 21.467], [8.113, 4.179, 15.48], [3.076, 9.027, 22.56], [6.585, 7.78, 20.982], [3.078, 7.773, 20.978], [3.077, 10.498, 21.17], [4.819, 4.925, 22.998], [2.409, 1.452, 16.826], [4.475, 3.761, 19.087], [1.324, 7.731, 22.926], [4.516, 1.152, 19.37], [2.412, 2.901, 15.356], [8.069, 2.438, 16.773], [8.334, 7.736, 22.939], [6.574, 5.252, 21.185], [7.991, 6.323, 19.146], [8.323, 1.12, 21.462], [1.324, 6.359, 21.46], [5.268, 0.661, 14.996], [4.818, 2.482, 22.944], [0.662, 3.068, 14.6], [4.83, 7.732, 22.937], [8.324, 4.93, 22.995], [10.074, 5.246, 21.174], [5.132, 6.28, 19.338], [6.58, 9.029, 22.566], [10.07, 3.776, 22.566], [1.326, 10.173, 22.981], [8.488, 2.383, 12.226], [3.81, 1.928, 14.226], [2.593, 9.205, 11.7], [3.879, 7.253, 14.279], [6.765, 5.416, 12.582], [3.275, 4.56, 14.206], [1.792, 9.879, 16.294], [4.759, 8.242, 15.784], [9.855, 3.73, 13.384], [7.572, 0.65, 16.116], [7.24, 9.304, 12.67], [4.962, 9.029, 18.981], [2.73, 8.74, 13.507], [8.722, 5.844, 17.021], [1.464, 3.935, 18.946], [4.102, 3.321, 12.597], [9.953, 9.676, 16.78], [9.155, 7.43, 15.461]]}, "structure_after_r2SCAN": {"cell_angstrom": [10.5, 10.5, 28.0], "elements": "Si O Si O O O O O O Si O O O O Si Si O Si O Si O O O O Si O Si Si O O Si O O Si Si Si O O O Si O Si O O O Si Si Si Si O O O O O O O O O O O Si Si O O Si O O Si O O O O O O O Hf Hf O O Hf O O O Hf O O Hf O Hf O O Hf O Hf O O Hf Hf O O Hf O O Hf O O O O Hf Hf Hf O O O O O Hf O Hf O O O O O O O O Hf Hf O O O Hf Hf Hf O O O O O O Hf Hf O O O O O Mg O Lu Mg Mg O Lu O Mg Lu O Lu O O", "tags": "000101000011010100011110011110011111011001010010000110010001110111100011112121111121212121212111112212112121222211122122222112111221221212221222111111111111111111", "positions_angstrom": [[9.522, 5.212, 6.224], [1.116, 10.161, 7.435], [8.882, 2.516, 6.217], [1.53, 7.348, 19.18], [2.77, 6.05, 5.392], [6.273, 1.252, 13.049], [8.828, 3.955, 5.44], [6.67, 3.954, 8.79], [2.35, 8.626, 5.51], [1.227, 9.735, 5.845], [8.814, 5.464, 12.412], [7.532, 7.558, 12.09], [7.623, 1.512, 5.95], [4.163, 8.341, 9.783], [9.323, 7.994, 6.164], [3.414, 4.479, 8.945], [2.025, 3.406, 5.129], [4.542, 7.228, 8.675], [2.175, 1.933, 7.18], [2.715, 9.119, 10.091], [9.016, 1.456, 10.019], [0.999, 1.946, 9.389], [2.722, 2.383, 11.529], [5.944, 7.46, 7.856], [6.15, 8.318, 6.476], [4.64, 5.979, 12.159], [9.061, 6.974, 11.875], [10.38, 8.119, 9.245], [2.719, 0.052, 9.249], [8.635, 5.38, 7.592], [1.447, 2.0, 5.723], [7.413, 10.032, 10.613], [6.313, 2.131, 10.622], [9.897, 8.73, 14.193], [9.278, 2.77, 10.833], [1.598, 2.892, 10.567], [1.71, 0.561, 5.002], [4.277, 3.154, 9.317], [8.777, 9.89, 13.86], [3.375, 7.465, 5.96], [9.518, 6.581, 5.382], [6.779, 2.457, 12.133], [7.717, 8.217, 6.056], [4.376, 5.734, 9.269], [3.365, 7.484, 7.585], [2.111, 4.739, 6.105], [4.203, 6.291, 13.67], [8.258, 4.146, 8.567], [6.875, 0.624, 7.116], [3.033, 4.495, 7.401], [9.944, 7.774, 7.67], [0.883, 9.283, 14.527], [0.229, 3.141, 11.475], [5.924, 9.937, 6.568], [8.842, 2.826, 7.815], [9.864, 9.605, 9.613], [4.935, 7.755, 5.505], [0.576, 4.932, 6.604], [10.242, 9.147, 5.476], [1.477, 8.147, 9.514], [8.509, 10.47, 9.562], [5.8, 2.664, 9.197], [5.98, 1.523, 8.109], [9.636, 7.118, 10.341], [6.272, 4.878, 15.511], [8.915, 4.119, 10.023], [10.072, 7.746, 12.906], [1.67, 0.915, 8.332], [10.326, 1.927, 5.845], [8.086, 10.448, 7.962], [2.112, 4.337, 9.922], [2.943, 8.094, 17.002], [5.906, 3.323, 15.422], [0.048, 6.124, 16.885], [1.115, 5.625, 22.853], [2.869, 8.939, 18.832], [8.12, 7.07, 21.323], [6.128, 3.86, 12.504], [6.562, 8.184, 16.667], [10.101, 3.748, 18.879], [3.49, 10.352, 14.951], [0.896, 2.046, 19.216], [6.363, 3.234, 20.847], [9.892, 11.166, 18.446], [1.108, 3.182, 22.79], [6.429, 2.998, 18.001], [2.863, 4.477, 22.429], [2.846, 4.65, 16.826], [6.365, 4.484, 22.433], [5.231, 0.733, 16.805], [4.618, 10.876, 22.849], [2.879, 3.164, 18.544], [9.862, 8.477, 20.832], [1.813, 6.26, 17.548], [8.294, 1.716, 19.251], [5.709, 5.93, 14.413], [7.822, 9.776, 15.986], [6.306, 8.332, 18.664], [6.368, 0.704, 21.036], [8.12, 10.882, 22.847], [6.049, 1.056, 18.515], [2.868, 5.948, 21.037], [8.41, 4.576, 18.21], [6.138, 4.919, 18.929], [9.864, 0.703, 21.026], [6.135, 9.76, 14.652], [2.862, 3.227, 20.841], [7.587, 10.021, 18.157], [4.618, 1.819, 21.327], [9.868, 9.731, 22.415], [1.115, 1.816, 21.314], [9.856, 3.231, 20.836], [1.426, 10.173, 18.326], [6.15, 5.538, 16.992], [9.787, 2.477, 17.314], [8.116, 3.189, 22.799], [4.618, 7.066, 21.326], [7.958, 4.781, 15.427], [2.869, 9.729, 22.419], [6.378, 8.482, 20.841], [2.871, 8.476, 20.837], [2.87, 11.2, 21.029], [4.612, 5.628, 22.857], [2.36, 2.066, 16.743], [4.329, 4.436, 18.985], [1.117, 8.434, 22.785], [4.346, 1.827, 19.25], [2.369, 3.486, 15.254], [7.91, 3.034, 16.661], [8.127, 8.438, 22.798], [6.367, 5.955, 21.044], [7.77, 6.96, 19.057], [8.116, 1.823, 21.321], [1.117, 7.062, 21.319], [5.17, 1.195, 14.911], [4.61, 3.184, 22.803], [0.615, 3.505, 14.515], [4.623, 8.435, 22.796], [8.117, 5.632, 22.854], [9.866, 5.949, 21.033], [4.888, 6.997, 19.206], [6.373, 9.732, 22.425], [9.863, 4.478, 22.425], [1.118, 10.876, 22.84], [8.417, 2.667, 12.24], [3.745, 2.486, 14.136], [2.604, 9.362, 11.642], [3.804, 7.741, 14.152], [6.676, 5.772, 12.448], [3.15, 5.086, 14.013], [1.655, 10.506, 16.186], [4.64, 8.736, 15.666], [9.796, 4.043, 13.288], [7.577, 1.297, 15.822], [7.057, 9.612, 12.624], [4.792, 9.711, 18.87], [2.614, 9.206, 13.485], [8.48, 6.481, 16.937], [1.349, 4.625, 18.855], [3.968, 3.767, 12.424], [9.846, 10.376, 16.672], [9.055, 8.063, 15.462]]}, "run_times": ["melt and quench of 2 cells with the learned potential PET-MAD, 64 runs (162 atoms): 2,270 to 4,951 s each on 4 vCPUs (AMD EPYC, Intel Xeon).", "r²SCAN relaxation, 128 runs (162 atoms): 87 to 965 s each on 16 vCPUs (AMD EPYC, Intel Xeon).", "HSE06 single point, 4 runs (162 atoms): 624 to 1,263 s each on 16 vCPUs (AMD EPYC, Intel Xeon)."]}